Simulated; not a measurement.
{"formula": "Sc3S4", "space_group": "C2/m", "property": "dilute substitutional solute", "of": {"solute": "As"}, "method": {"name": "r²SCAN supercell, relaxed in a fixed cell and corrected for its strain", "program": "dft", "known_error": "In pure non-magnetic metals, plain r²SCAN missed 22 measured heats of solution by 0.13 eV on average and up to 0.5, 32 changes of volume by 0.6 Å³ and up to 3.8, with transition metals' the worst, and 18 bindings with a vacancy by 0.07 eV and up to 0.2, and all three heats at saturation were 0.3 to 0.7 eV too high; no compound was checked."}, "notes": ["One atom of As took the place of one of S or Sc in a supercell of 56 atoms that repeats every 9.8 Å, and the atoms were relaxed in the fixed cell. Each of four unlike sites was calculated.", "An element's sites are numbered in the order in which the structure lists them."], "structure": {"cell": {"a": 12.216, "b": 3.68, "c": 6.402, "beta": 101.36}, "sites": [["Sc", "2a", 0, 0, 0], ["Sc", "4i", 0.245, 0, 0.742], ["S", "4i", 0.1302, 0, 0.3652], ["S", "4i", 0.3754, 0, 0.1214]], "relaxed_in": "r²SCAN", "starting_structure": "a guess, made by putting other elements into another crystal's structure, and relaxing or resizing it with learned potentials"}, "values": {"replaces": "S", "site": ["S", "4i", 0.3754, 0, 0.1214], "heat_of_solution_from_its_element_eV": -0.78, "chemical_potential_of_the_replaced_atom_for_that_heat_from_its_element_eV": -2.29, "heat_of_solution_at_saturation_eV": 0.16, "change_of_volume_Å3_per_solute_atom": 6.0}, "ground_state": {"method": "r²SCAN", "program": "dft", "energy_above_hull_meV_per_atom": 0, "magnetic_order": "none"}, "notes_on_the_results": {"notes": ["Its heat of solution on S2 is −0.78 eV, counted from black As (space group Cmce, not its usual form), so dissolving it gives off heat. That is for the growth of the host that favours the solute most, with a chemical potential, counted from the element at 0 K, of −2.29 eV for S, in equilibrium with solid Sc₅S₆ from Alexandria. The heat would be −0.41 eV on S1, 3.04 eV on Sc2 and 3.70 eV on Sc1, in the growth that favours each. So those differences needn't be site preferences. The As prefers the site of S2 to that of Sc2 by 4.33 eV where the host is grown poorest in S, and the site of S2 to that of Sc2 by 3.45 eV where it is poorest in Sc. At saturation the heat on S2 is 0.16 eV, with chemical potentials, counted from the elements at 0 K, of −0.57 eV for As and −1.92 eV for S, in equilibrium with solid Sc₂S₃ from the Materials Project and solid Sc₆As₅S from Alexandria. That heat depends on how stable solid Sc₆As₅S really is, for which only a predicted structure was used. The higher the heat at saturation, the less dissolves.", "With the As on S2, relaxing moves the nearest atoms: 5 Sc by under 0.01 Å on average. The As ends 0.12 Å off the site, and as nearest neighbours has 5 Sc at 2.61 to 2.72 Å. By the cell's stress and the host's bulk modulus, each atom of As would swell the crystal by 6.0 Å³, or 30% of a mean atom's volume. This state has no moments, and no run started with one on the solute.", "On S1 the As would change the volume by +5.6 Å³, and has 4 Sc at 2.56 to 2.64 Å. On Sc2 it would change the volume by +2.7 Å³, and has 6 S at 2.34 to 2.87 Å. On Sc1 it would change the volume by +2.1 Å³, and has 6 S at 2.53 to 2.56 Å.", "No site between the atoms was calculated. Each cell was relaxed again after the As had been pushed 0.3 Å off its place, so that no symmetry could hold it. That gained no more than 0.02 eV. A lower form may still have been missed. Zero-point motion and the entropy of vibrations are left out."]}, "run_times": {"this_property": ["Choice of a supercell: 3 s on 16 vCPUs (AMD EPYC).", "r²SCAN single point, 11 runs: from 15 s (7 atoms, 1,176 k-points) to 3.0 min (56 atoms, 147 k-points) on 16 vCPUs, summing to 11 min.", "r²SCAN relaxation in a fixed cell, 12 runs (56 atoms, 18 k-points): from 21 s (4 steps) to 52 s (5 steps) on 16 vCPUs, summing to 7.5 min.", "Together these used 5.0 vCPU-hours.", "Its runs, timed or not, include those on the perfect crystal, but not any shared ones behind its elements' energies and its competing phases."]}}